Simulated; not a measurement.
{"formula": "Ni2Ge", "space_group": "Pnma", "property": "shifts of the vibrations at Γ with pressure", "method": {"name": "harmonic modes at Γ, from force constants by perturbation theory in r²SCAN, in cells with 2% less and more volume, with the shape and atoms relaxed", "program": "The DFT code, with our own scripts for the modes and their slopes", "known_error": "In our only test on a metal, Sb, the slope was nearly twice the measured one, while in 14 insulators without moments, half of 62 measured slopes, all under 10 cm⁻¹ per GPa, were met within 0.4."}, "notes": ["A Grüneisen parameter is −d ln ν/d ln V, and a slope is that times the frequency over the bulk modulus, both at zero pressure and 0 K.", "In our tests, two codes' Grüneisen parameters differed by up to 0.15 for lines above 170 cm⁻¹, and mostly by up to 0.4 for those from 90 to 150, and none under 90 was compared. For a line near 90 cm⁻¹ that pressure softens fast, they were −5.9 and −4.4.", "The k-points can move a metal's low modes far: in our tests a denser mesh raised one by half in one metal, and made a large imaginary one real in another."], "caution": "Some of these results are doubtful; see the notes after them.", "values": {"highest_mode_slope_cm-1_per_GPa": 3.2, "highest_mode_gruneisen_parameter": 1.96, "least_gruneisen_parameter_of_modes_from_50_cm-1": 0.8, "modes": [{"frequency_cm-1": 82, "symmetry": "Au", "allowed_in": "neither Raman nor infrared", "gruneisen_parameter": 2.7, "slope_cm-1_per_GPa": 1.2, "kinetic_energy_and_motion": "Ni 66%, Ge 34%"}, {"frequency_cm-1": 87, "symmetry": "Ag", "allowed_in": "Raman", "gruneisen_parameter": 0.8, "slope_cm-1_per_GPa": 0.4, "kinetic_energy_and_motion": "Ni 68%, Ge 32%"}, {"frequency_cm-1": 96, "symmetry": "B1u", "allowed_in": "infrared", "gruneisen_parameter": 1.5, "slope_cm-1_per_GPa": 0.8, "kinetic_energy_and_motion": "Ni 58%, Ge 42%"}, {"frequency_cm-1": 108, "symmetry": "Ag", "allowed_in": "Raman", "gruneisen_parameter": 0.9, "slope_cm-1_per_GPa": 0.6, "kinetic_energy_and_motion": "Ge 56%, Ni 44%"}, {"frequency_cm-1": 125, "symmetry": "B1g", "allowed_in": "Raman", "gruneisen_parameter": 1.9, "slope_cm-1_per_GPa": 1.3, "kinetic_energy_and_motion": "Ni 55%, Ge 45%"}, {"frequency_cm-1": 130, "symmetry": "B3g", "allowed_in": "Raman", "gruneisen_parameter": 2.0, "slope_cm-1_per_GPa": 1.4, "kinetic_energy_and_motion": "Ni 60%, Ge 40%"}, {"frequency_cm-1": 133, "symmetry": "B2g", "allowed_in": "Raman", "gruneisen_parameter": 1.1, "slope_cm-1_per_GPa": 0.8, "kinetic_energy_and_motion": "Ni 55%, Ge 45%"}, {"frequency_cm-1": 143, "symmetry": "B3u", "allowed_in": "infrared", "gruneisen_parameter": 1.7, "slope_cm-1_per_GPa": 1.3, "kinetic_energy_and_motion": "Ni 62%, Ge 38%"}, {"frequency_cm-1": 148, "symmetry": "B1g", "allowed_in": "Raman", "gruneisen_parameter": 1.9, "slope_cm-1_per_GPa": 1.6, "kinetic_energy_and_motion": "Ni 87%"}, {"frequency_cm-1": 158, "symmetry": "Ag", "allowed_in": "Raman", "gruneisen_parameter": 1.8, "slope_cm-1_per_GPa": 1.5, "kinetic_energy_and_motion": "Ni 91%"}, {"frequency_cm-1": 159, "symmetry": "B2g", "allowed_in": "Raman", "gruneisen_parameter": 2.0, "slope_cm-1_per_GPa": 1.8, "kinetic_energy_and_motion": "Ni 90%"}, {"frequency_cm-1": 160, "symmetry": "B3u", "allowed_in": "infrared", "gruneisen_parameter": 2.3, "slope_cm-1_per_GPa": 2.0, "kinetic_energy_and_motion": "Ni 76%, Ge 24%"}, {"frequency_cm-1": 161, "symmetry": "B3g", "allowed_in": "Raman", "gruneisen_parameter": 2.3, "slope_cm-1_per_GPa": 2.0, "kinetic_energy_and_motion": "Ni 92%"}, {"frequency_cm-1": 175, "symmetry": "Au", "allowed_in": "neither Raman nor infrared", "gruneisen_parameter": 2.49, "slope_cm-1_per_GPa": 2.4, "kinetic_energy_and_motion": "Ni 97%"}, {"frequency_cm-1": 176, "symmetry": "B3u", "allowed_in": "infrared", "gruneisen_parameter": 1.59, "slope_cm-1_per_GPa": 1.6, "kinetic_energy_and_motion": "Ni 90%"}, {"frequency_cm-1": 179, "symmetry": "Ag", "allowed_in": "Raman", "gruneisen_parameter": 1.6, "slope_cm-1_per_GPa": 1.6, "kinetic_energy_and_motion": "Ni 75%, Ge 25%"}, {"frequency_cm-1": 189, "symmetry": "B1u", "allowed_in": "infrared", "gruneisen_parameter": 2.12, "slope_cm-1_per_GPa": 2.2, "kinetic_energy_and_motion": "Ni 54%, Ge 46%; stretches Ni–Ge"}, {"frequency_cm-1": 190, "symmetry": "B2g", "allowed_in": "Raman", "gruneisen_parameter": 3.04, "slope_cm-1_per_GPa": 3.2, "kinetic_energy_and_motion": "Ni 87%"}, {"frequency_cm-1": 203, "symmetry": "B1u", "allowed_in": "infrared", "gruneisen_parameter": 2.28, "slope_cm-1_per_GPa": 2.6, "kinetic_energy_and_motion": "Ni 76%, Ge 24%"}, {"frequency_cm-1": 206, "symmetry": "B2u", "allowed_in": "infrared", "gruneisen_parameter": 2.53, "slope_cm-1_per_GPa": 2.9, "kinetic_energy_and_motion": "Ni 99%"}, {"frequency_cm-1": 214, "symmetry": "B2g", "allowed_in": "Raman", "gruneisen_parameter": 1.74, "slope_cm-1_per_GPa": 2.1, "kinetic_energy_and_motion": "Ni 51%, Ge 49%"}, {"frequency_cm-1": 228, "symmetry": "B1u", "allowed_in": "infrared", "gruneisen_parameter": 3.43, "slope_cm-1_per_GPa": 4.4, "kinetic_energy_and_motion": "Ni 99%"}, {"frequency_cm-1": 229, "symmetry": "B3u", "allowed_in": "infrared", "gruneisen_parameter": 1.81, "slope_cm-1_per_GPa": 2.3, "kinetic_energy_and_motion": "Ni 83%, Ge 17%; stretches Ni–Ge"}, {"frequency_cm-1": 236, "symmetry": "B2g", "allowed_in": "Raman", "gruneisen_parameter": 1.81, "slope_cm-1_per_GPa": 2.4, "kinetic_energy_and_motion": "Ni 51%, Ge 49%; stretches Ni–Ge"}, {"frequency_cm-1": 236, "symmetry": "Ag", "allowed_in": "Raman", "gruneisen_parameter": 2.12, "slope_cm-1_per_GPa": 2.8, "kinetic_energy_and_motion": "Ni 71%, Ge 29%; stretches Ni–Ge"}, {"frequency_cm-1": 250, "symmetry": "B3u", "allowed_in": "infrared", "gruneisen_parameter": 1.42, "slope_cm-1_per_GPa": 2.0, "kinetic_energy_and_motion": "Ge 74%, Ni 26%; stretches Ni–Ge"}, {"frequency_cm-1": 260, "symmetry": "Au", "allowed_in": "neither Raman nor infrared", "gruneisen_parameter": 1.64, "slope_cm-1_per_GPa": 2.4, "kinetic_energy_and_motion": "Ge 62%, Ni 38%; stretches Ni–Ge"}, {"frequency_cm-1": 267, "symmetry": "B2u", "allowed_in": "infrared", "gruneisen_parameter": 1.63, "slope_cm-1_per_GPa": 2.4, "kinetic_energy_and_motion": "Ge 61%, Ni 39%; stretches Ni–Ge"}, {"frequency_cm-1": 268, "symmetry": "B2g", "allowed_in": "Raman", "gruneisen_parameter": 2.07, "slope_cm-1_per_GPa": 3.1, "kinetic_energy_and_motion": "Ni 67%, Ge 33%; stretches Ni–Ge"}, {"frequency_cm-1": 276, "symmetry": "B3g", "allowed_in": "Raman", "gruneisen_parameter": 1.68, "slope_cm-1_per_GPa": 2.6, "kinetic_energy_and_motion": "Ge 52%, Ni 48%; stretches Ni–Ge"}, {"frequency_cm-1": 279, "symmetry": "Ag", "allowed_in": "Raman", "gruneisen_parameter": 1.47, "slope_cm-1_per_GPa": 2.3, "kinetic_energy_and_motion": "Ni 51%, Ge 49%; stretches Ni–Ge"}, {"frequency_cm-1": 281, "symmetry": "B1u", "allowed_in": "infrared", "gruneisen_parameter": 1.41, "slope_cm-1_per_GPa": 2.2, "kinetic_energy_and_motion": "Ni 52%, Ge 48%; stretches Ni–Ge"}, {"frequency_cm-1": 294, "symmetry": "B1g", "allowed_in": "Raman", "gruneisen_parameter": 1.96, "slope_cm-1_per_GPa": 3.2, "kinetic_energy_and_motion": "Ni 58%, Ge 42%; stretches Ni–Ge"}], "bulk_modulus_GPa": 179, "percent_change_of_axes_for_1_percent_of_volume": {"a": 0.59, "b": 0.18, "c": 0.24}}, "structure": {"cell": {"a": 5.096, "b": 3.788, "c": 7.183}, "sites": [["Ni", "4c", 0.0437, 0.25, 0.2072], ["Ni", "4c", 0.171, 0.25, 0.5604], ["Ge", "4c", 0.2124, 0.25, 0.8867]], "relaxed_in": "r²SCAN", "starting_structure": "a calculated one from the Materials Project"}, "ground_state": {"method": "r²SCAN", "program": "dft", "energy_above_hull_meV_per_atom": 3, "magnetic_order": "none"}, "notes_on_the_results": {"notes": ["If it's really a metal, free electrons largely hide the infrared lines.", "A separate calculation of its harmonic spectrum, by frozen waves, found no imaginary mode at its own wavevectors."]}, "run_times": {"this_property": ["r²SCAN relaxation in a fixed cell, 8 runs (12 atoms, 630 k-points): from 12 s (1 step) to 28 s (4 steps) on 16 vCPUs (AMD EPYC), summing to 2.6 min.", "r²SCAN DFPT Γ-point phonons with their ground state, 3 runs (12 atoms, 630 k-points): 46 to 48 min each on 16 vCPUs (AMD EPYC), summing to 2.3 h.", "Together these used 38 vCPU-hours."]}}